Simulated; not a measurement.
{"property": "hyperfine couplings of a paramagnetic defect, as ESR and ENDOR would see them", "host": "wurtzite ZnO", "formula": "ZnO", "defect": "Ag on a site of Zn next to a vacancy of Zn", "symbol": "Ag_Zn–v_Zn", "charge": -2, "spin_S": "1/2", "method": "Every coupling is calculated by DFT, and not measured, in the plane-wave PAW program VASP 6.6.1 (a patched build), with the tensors as in Szász, Hornos, Marsman and Gali (Phys. Rev. B 88, 075202). Each is under its method's name: the screened hybrid HSE06; DD-PBE0, an unscreened hybrid with a share of 1/ε∞ = 0.229 of exact exchange (with ε∞ from r²SCAN in our DFT code); the meta-GGA r²SCAN; or the GGA PBEsol. With less exact exchange a trapped carrier tends to spread further. The cell has 140 sites, on r²SCAN's lattice from our DFT code, with the Γ point alone, a cutoff of 400 eV and the PAW files Ag_sv_GW, O and Zn_GW. The starting structure and the spin came from an earlier search over sites, shapes and spins, in r²SCAN and HSE06 in our DFT code. HSE06 relaxed it at that spin, aiming at forces under 0.05 eV/Å. Each method was then made self-consistent at that one structure and spin, from HSE06's orbitals. To show the one k-point's error, which is probably smaller in the hybrids, PBEsol was also run on a 2×2×2 Monkhorst–Pack mesh. The contact term includes VASP's perturbative term for the core's polarisation at Ag and O, which VASP finds with a GGA's potential in every method. It leaves out the frozen core's polarisation at Zn. The calculation is scalar-relativistic, with no spin–orbit coupling, and so has no g shift and no orbital term. It has no vibrations either. Nuclear spins, moments and abundances are from EasySpin's table, after Stone (IAEA INDC(NDS)-0658 and 0650). For Zn the quadrupole moment is from Stone's later table (INDC(NDS)-0833).", "lab_check": "For transition-metal guests' own nuclei, the method missed its check against 28 measured couplings: HSE06's median error in a coupling's size was 39%, with 8 within 30%. DD-PBE0's was 39%, r²SCAN's 51% and PBEsol's 48%. Even the 16 d³ and d⁵ ions of V to Fe, which have little orbital moment, were all too small in size in HSE06, by 30 to 57%. The 5 d⁷ and d⁸ ions of Co, Ni and Cu, whose orbital term is left out, were all too large, by 15 to 216%. For nuclei other than transition-metal guests' own, the method passed its check against 73 measured couplings of 45 centres: HSE06's median error in a coupling's size was 7%, with 65 within 30%. DD-PBE0's was 7%, r²SCAN's 10% and PBEsol's 19%. HSE06's median error in 16 measured quadrupole couplings' sizes was 8%, and 58 of 71 centres had the point group of their source's model. Signs weren't checked, and many of the measured values were read from abstracts or from others' tables. Another 8 measured centres have no finished calculation.", "known_error": "In tests in HSE06 on a few centres, the largest coupling of the atom with the most spin changed by up to 7% in a cell twice as large (5 centres, in SiC, AlN, Si₃N₄ and HfO₂), by up to 3% with a higher cutoff and finer grids (9 centres), and by under 1% when relaxed further (10). In the first two of those tests, weaker couplings changed by up to 11% and 6%. All of those were at the Γ point. For five more centres in smaller cells of InGaZnO₄, In₂O₃ and ZnO, three of them at a mean-value point, the higher cutoff and finer grids changed none by over 4%. In narrower gaps the spin reaches further, and the errors are larger: for Se⁺ in Si, in PBEsol, 512 sites on a mesh changed the nearest Si's coupling by about 20%, and a weaker one by over a factor of two. Each PAW file was tested on a few small radicals or free ions, against all-electron X2C in PySCF in the same functional, with the coupling's operator by our own code. Each isotope below has VASP's error in a for the worst test with s-like spin, and for the worst with pure p or d spin, whose a comes from polarisation alone, where there was such a test. Those errors are percentages of the all-electron HSE06 value, and a positive one lies on the side away from zero. With p or d spin, much of r²SCAN's and PBEsol's difference from HSE06 in a is this error in the core's treatment, so b and the atoms' spins compare the functionals more fairly. The field gradients weren't tested in that way. Quadrupole couplings of B, Zn, Ga, Ge and In may be somewhat off. Searching 61 defects again, with three times the random moves, found a lower state at 7 of their 183 stable charges (4%).", "definitions": "Couplings are for H = S·A·I, with the state's whole spin S, and include the sign of the isotope's magnetic moment. The isotropic part a is the contact term. The axial part b is half of the dipolar principal value of largest size, so an axial tensor has a + 2b along its axis and a − b across it. At g = 2, 28.0 MHz splits a line by 1 mT. Vzz is the electric field gradient's principal value of largest size, and η is |Vxx − Vyy|/|Vzz|. In the methods other than HSE06, b and Vzz are from the principal values whose axes lie nearest to HSE06's. An atom's spin is the net spin, in electrons, of all the space that is nearer to it than to any other atom, so a vacancy's is shared among its neighbours. The parts by angular momentum are those within its PAW sphere, which misses much of a diffuse orbital and can take in some of a neighbour's. Places are in Å from the defect's middle. They and the axes are in the Cartesian frame of the primitive cell below. A small v is a vacancy.", "notes": ["Spin lies in the d shell of Ag. Except in high-spin d⁵ and octahedral d³, the missing orbital term can change its couplings by up to a factor of three, or even their sign."], "structure_in_HSE06": {"in_words": "One Ag lies 0.62 Å from a 4-fold site of Zn, with 4 O at 1.97 to 2.39 Å. A 4-fold site of Zn is empty, 2.60 Å from the Ag.", "atoms_as_element_x_y_z_spin": ["Ag 0.00 -0.71 -1.09 0.45", "O 0.00 -1.57 0.69 0.27", "O 0.00 0.96 -2.32 0.07", "O 1.76 1.71 0.37 0.01", "O -1.76 1.71 0.37 0.01", "O 0.00 0.69 3.38 0.00", "O 1.66 -2.08 -2.13 0.07", "O -1.66 -2.08 -2.13 0.07"]}, "spin_on_all_atoms_by_element": {"HSE06": {"Ag": 0.45, "O": 0.53, "Zn": 0.02}, "DD-PBE0": {"Ag": 0.45, "O": 0.53, "Zn": 0.02}, "r²SCAN": {"Ag": 0.39, "O": 0.56, "Zn": 0.04}, "PBEsol": {"Ag": 0.34, "O": 0.57, "Zn": 0.09}, "PBEsol on the mesh": {"Ag": 0.37, "O": 0.57, "Zn": 0.06}}, "isotopes": {"¹⁰⁷Ag": {"I": "1/2", "γ/2π_MHz/T": -1.731, "natural_abundance_percent": 51.839, "tests_on_radicals": {"with pure d spin": {"all_electron_a_in_HSE06_MHz": 108, "VASP's_error_percent": {"HSE06": 2}}, "with s-like spin": {"all_electron_a_in_HSE06_MHz": -1759, "VASP's_error_percent": {"HSE06": 1, "r²SCAN": 1, "PBEsol": 0}}, "VASP's_error_in_b_in_HSE06_percent": 1}}, "¹⁷O": {"I": "5/2", "γ/2π_MHz/T": -5.774, "Q_barn": -0.0256, "natural_abundance_percent": 0.038, "tests_on_radicals": {"with s-like spin": {"all_electron_a_in_HSE06_MHz": -275, "VASP's_error_percent": {"HSE06": 3, "r²SCAN": 15, "PBEsol": 6}}, "with pure p spin": {"all_electron_a_in_HSE06_MHz": -58.8, "VASP's_error_percent": {"HSE06": 5, "r²SCAN": 69, "PBEsol": 19}}, "VASP's_error_in_b_in_HSE06_percent": 2}}, "⁶⁷Zn": {"I": "5/2", "γ/2π_MHz/T": 2.669, "Q_barn": 0.122, "natural_abundance_percent": 4.1, "tests_on_radicals": {"with s-like spin": {"all_electron_a_in_HSE06_MHz": 577, "VASP's_error_percent": {"HSE06": -2, "r²SCAN": -1, "PBEsol": 0}}, "VASP's_error_in_b_in_HSE06_percent": 3}}}, "about_the_shells": "No symmetry was imposed on the runs. The approximate point group has those of the crystal's operations that keep the nearby atoms within 0.07 Å (0.2 Å in a flexible network, if its bonds match), and the main spins and their couplings within 15%, in HSE06 or on a mesh if one was run. Spins and tensors are averaged over it, since the supercell and its k-point often have less symmetry than the defect. Where they split like nuclei by more than that, the group found is too low. A shell is the nuclei of one element that lie about as far from the defect's middle and whose principal values match within about 5% of the largest, by symmetry or by chance. Its values are their mean, and its place, neighbours and axis are those of one of them. Only the defect's own atoms, those with the most spin and the most strongly coupled are given, and none that lies nearly as close to the defect's image in the next cell. The values are for one frozen structure, whose spin can be gathered on fewer atoms than ESR finds. A real centre that hops or tunnels between like distortions shows their average, and one on another of the host's sites may differ.", "approximate_point_group": "Cs", "shells": [{"nucleus": "¹⁰⁷Ag", "count": 1, "role": "the defect's own and the one with the most spin in HSE06", "place_Å": "0.00 -0.71 -1.09", "neighbours": "4 O at 1.97 to 2.39 Å", "spin_on_each_atom": {"HSE06": 0.454, "DD-PBE0": 0.449, "r²SCAN": 0.393, "PBEsol": 0.338, "PBEsol on the mesh": 0.367}, "spin_in_its_sphere_in_HSE06": {"s": 0.019, "p": 0.001, "d": 0.392}, "isotropic_a_MHz": {"HSE06": -148, "DD-PBE0": -149, "r²SCAN": -151, "PBEsol": -163, "PBEsol on the mesh": -151}, "core's_part_of_a_in_HSE06_MHz": 14.0, "axial_b_MHz": {"HSE06": -31.9, "DD-PBE0": -31.3, "r²SCAN": -26.8, "PBEsol": -20.7, "PBEsol on the mesh": -22.8}, "principal_values_in_HSE06_MHz": [-212, -125, -108], "axis_of_b_in_HSE06": "0.00 -0.61 0.80"}, {"nucleus": "¹⁷O", "count": 1, "place_Å": "0.00 -1.57 0.69", "from_the_nearest_atom_with_the_most_spin_Å": 1.97, "neighbours": "2 Zn at 1.89 Å and 1 Ag at 1.97 Å", "spin_on_each_atom": {"HSE06": 0.269, "DD-PBE0": 0.267, "r²SCAN": 0.246, "PBEsol": 0.216, "PBEsol on the mesh": 0.222}, "spin_in_its_sphere_in_HSE06": {"s": 0.005, "p": 0.226}, "isotropic_a_MHz": {"HSE06": -28.8, "DD-PBE0": -27.1, "r²SCAN": -36.8, "PBEsol": -11.0, "PBEsol on the mesh": -13.8}, "core's_part_of_a_in_HSE06_MHz": 37.2, "axial_b_MHz": {"HSE06": -43.7, "DD-PBE0": -43.3, "r²SCAN": -39.4, "PBEsol": -33.4, "PBEsol on the mesh": -34.1}, "principal_values_in_HSE06_MHz": [-116, 15.2, 14.5], "axis_of_b_in_HSE06": "0.00 0.13 0.99", "quadrupole_coupling_eQVzz/h_MHz": {"HSE06": 6.08, "DD-PBE0": 6.04, "r²SCAN": 5.59, "PBEsol": 5.4, "PBEsol on the mesh": 5.33}, "η_in_HSE06": 0.96}, {"nucleus": "¹⁷O", "count": 2, "place_Å": "1.66 -2.08 -2.13", "from_the_nearest_atom_with_the_most_spin_Å": 2.39, "neighbours": "3 Zn at 1.93 to 1.94 Å and 1 Ag at 2.39 Å", "spin_on_each_atom": {"HSE06": 0.067, "DD-PBE0": 0.068, "r²SCAN": 0.075, "PBEsol": 0.077, "PBEsol on the mesh": 0.081}, "spin_in_its_sphere_in_HSE06": {"s": 0.004, "p": 0.061}, "isotropic_a_MHz": {"HSE06": -29.2, "DD-PBE0": -29.0, "r²SCAN": -31.8, "PBEsol": -30.0, "PBEsol on the mesh": -24.0}, "core's_part_of_a_in_HSE06_MHz": 9.77, "axial_b_MHz": {"HSE06": -11.8, "DD-PBE0": -11.9, "r²SCAN": -12.6, "PBEsol": -12.0, "PBEsol on the mesh": -12.8}, "principal_values_in_HSE06_MHz": [-52.8, -17.5, -17.4], "axis_of_b_in_HSE06": "0.68 -0.56 -0.47", "quadrupole_coupling_eQVzz/h_MHz": {"HSE06": 1.29, "DD-PBE0": 1.28, "r²SCAN": 1.18, "PBEsol": 1.15, "PBEsol on the mesh": 1.17}, "η_in_HSE06": 0.58}, {"nucleus": "¹⁷O", "count": 1, "place_Å": "0.00 0.96 -2.32", "from_the_nearest_atom_with_the_most_spin_Å": 2.07, "neighbours": "3 Zn at 1.92 to 1.97 Å and 1 Ag at 2.07 Å", "spin_on_each_atom": {"HSE06": 0.072, "DD-PBE0": 0.073, "r²SCAN": 0.083, "PBEsol": 0.082, "PBEsol on the mesh": 0.083}, "spin_in_its_sphere_in_HSE06": {"s": 0.002, "p": 0.061}, "isotropic_a_MHz": {"r²SCAN": -16.1, "PBEsol": -6.07, "PBEsol on the mesh": -9.83}, "core's_part_of_a_in_HSE06_MHz": 10.3, "axial_b_MHz": {"HSE06": -12.6, "DD-PBE0": -12.7, "r²SCAN": -13.9, "PBEsol": -13.2, "PBEsol on the mesh": -13.3}, "principal_values_in_HSE06_MHz": [-38.7, -0.88, -0.7], "axis_of_b_in_HSE06": "0.00 0.99 -0.15", "quadrupole_coupling_eQVzz/h_MHz": {"HSE06": -0.91, "DD-PBE0": -0.91, "r²SCAN": -0.93, "PBEsol": -1.21, "PBEsol on the mesh": -1.08}, "η_in_HSE06": 0.02}, {"nucleus": "⁶⁷Zn", "count": 2, "place_Å": "1.72 -2.18 1.16", "from_the_nearest_atom_with_the_most_spin_Å": 3.19, "neighbours": "4 O at 1.89 to 1.99 Å", "spin_on_each_atom": {"HSE06": 0.003, "DD-PBE0": 0.003, "r²SCAN": 0.006, "PBEsol": 0.007, "PBEsol on the mesh": 0.007}, "spin_in_its_sphere_in_HSE06": {"s": -0.002, "p": -0.002, "d": 0.006}, "isotropic_a_MHz": {"HSE06": -7.38, "DD-PBE0": -7.28, "r²SCAN": -8.1, "PBEsol": -6.7, "PBEsol on the mesh": -5.45}, "axial_b_MHz": {"HSE06": -0.81, "DD-PBE0": -0.83, "r²SCAN": -1.08, "PBEsol": -1.09, "PBEsol on the mesh": -1.07}, "principal_values_in_HSE06_MHz": [-9.0, -6.64, -6.51], "axis_of_b_in_HSE06": "0.34 0.94 0.02", "quadrupole_coupling_eQVzz/h_MHz": {"HSE06": -9.59, "DD-PBE0": -9.6, "r²SCAN": -9.55, "PBEsol": -9.68, "PBEsol on the mesh": -9.49}, "η_in_HSE06": 0.31}, {"nucleus": "¹⁷O", "count": 2, "place_Å": "-1.76 1.71 0.37", "from_the_nearest_atom_with_the_most_spin_Å": 3.33, "neighbours": "3 Zn at 1.89 Å", "spin_on_each_atom": {"HSE06": 0.009, "DD-PBE0": 0.009, "r²SCAN": 0.011, "PBEsol": 0.011, "PBEsol on the mesh": 0.016}, "spin_in_its_sphere_in_HSE06": {"s": 0.001, "p": 0.007}, "isotropic_a_MHz": {"PBEsol": -7.15, "PBEsol on the mesh": -3.96}, "core's_part_of_a_in_HSE06_MHz": 1.16, "axial_b_MHz": {"HSE06": -1.59, "DD-PBE0": -1.61, "r²SCAN": -1.9, "PBEsol": -1.59, "PBEsol on the mesh": -2.47}, "principal_values_in_HSE06_MHz": [-7.2, -2.46, -2.39], "axis_of_b_in_HSE06": "-0.48 0.75 0.46", "quadrupole_coupling_eQVzz/h_MHz": {"HSE06": 4.13, "DD-PBE0": 4.13, "r²SCAN": 3.97, "PBEsol": 4.06, "PBEsol on the mesh": 4.13}, "η_in_HSE06": 0.09}, {"nucleus": "¹⁷O", "count": 2, "caution": "Some of these results are doubtful; see the notes after them.", "place_Å": "1.66 -2.13 3.13", "from_the_nearest_atom_with_the_most_spin_Å": 4.75, "neighbours": "4 Zn at 1.95 to 1.98 Å", "spin_on_each_atom": {"HSE06": 0.007, "DD-PBE0": 0.007, "r²SCAN": 0.009, "PBEsol": 0.01, "PBEsol on the mesh": 0.009}, "spin_in_its_sphere_in_HSE06": {"p": 0.007}, "isotropic_a_MHz": {"HSE06": -2.37, "DD-PBE0": -2.38, "r²SCAN": -2.48, "PBEsol": -0.59, "PBEsol on the mesh": -3.48}, "core's_part_of_a_in_HSE06_MHz": 1.1, "axial_b_MHz": {"HSE06": -1.46, "DD-PBE0": -1.47, "r²SCAN": -1.79, "PBEsol": -1.8, "PBEsol on the mesh": -1.5}, "principal_values_in_HSE06_MHz": [-5.29, -0.94, -0.89], "axis_of_b_in_HSE06": "0.50 -0.13 0.86", "quadrupole_coupling_eQVzz/h_MHz": {"HSE06": 0.53, "DD-PBE0": 0.53, "r²SCAN": 0.51, "PBEsol": 0.49, "PBEsol on the mesh": 0.53}, "η_in_HSE06": 0.53, "notes_on_the_results": {"caution": ["Between the one k-point and the mesh, PBEsol differs by over a third in this shell's largest hyperfine coupling, so every method is rough there."]}}, {"nucleus": "⁶⁷Zn", "count": 2, "place_Å": "-1.64 1.71 -1.52", "from_the_nearest_atom_with_the_most_spin_Å": 2.96, "neighbours": "4 O at 1.89 to 2.00 Å", "spin_on_each_atom": {"HSE06": 0.003, "DD-PBE0": 0.003, "r²SCAN": 0.004, "PBEsol": 0.006, "PBEsol on the mesh": 0.006}, "spin_in_its_sphere_in_HSE06": {"s": -0.001, "p": -0.001, "d": 0.003}, "isotropic_a_MHz": {"HSE06": -3.51, "DD-PBE0": -3.49, "r²SCAN": -4.33, "PBEsol": -3.33, "PBEsol on the mesh": -2.8}, "axial_b_MHz": {"HSE06": 0.41, "DD-PBE0": 0.42, "r²SCAN": 0.58, "PBEsol": 0.66, "PBEsol on the mesh": 0.63}, "principal_values_in_HSE06_MHz": [-4.29, -3.55, -2.7], "quadrupole_coupling_eQVzz/h_MHz": {"HSE06": -13.3, "DD-PBE0": -13.3, "r²SCAN": -12.8, "PBEsol": -12.5, "PBEsol on the mesh": -12.5}, "η_in_HSE06": 0.18}], "agreement_between_methods": {"about": "Each is against HSE06. The overlap is 1 − Σ|s − s′|/Σ(|s| + |s′|) over all atoms, and is 1 where their spins are the same. The counts and the mean are over the shells above that have a principal value of 5 MHz or more in HSE06, and the mean is of the changes' sizes, in the principal value whose axis lies nearest to that of HSE06's largest. DD-PBE0 has nearly HSE06's share of exact exchange in this host, so their agreement is little test.", "DD-PBE0": {"overlap_of_the_atoms'_spins": 0.99, "shells_with_the_same_sign_of_a": "7 of 7", "same_strongest_shell": true, "mean_change_in_the_largest_principal_value_percent": 1}, "r²SCAN": {"overlap_of_the_atoms'_spins": 0.92, "shells_with_the_same_sign_of_a": "7 of 7", "same_strongest_shell": true, "mean_change_in_the_largest_principal_value_percent": 12}, "PBEsol": {"overlap_of_the_atoms'_spins": 0.83, "shells_with_the_same_sign_of_a": "7 of 7", "same_strongest_shell": true, "mean_change_in_the_largest_principal_value_percent": 17}}, "host_crystal": {"space_group": "P6_3mc", "primitive_cell_Å": ["3.2354 0.0000 0.0000", "-1.6177 2.8020 0.0000", "0.0000 0.0000 5.2115"], "supercell_matrix": [[2, 4, -1], [1, -3, -1], [-4, -3, -1]], "nearest_image_Å": 12.4}, "run_times": ["a rough start in PBEsol or PBEsol+U, an HSE06 relaxation, and the couplings in HSE06 and then in the three other methods, and in PBEsol on a mesh, in VASP (139 atoms): 5,838 s on 32 vCPUs (Intel Xeon)."]}